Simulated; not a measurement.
{"formula": "Sr2PtZn4Ge3", "space_group": "P-4m2", "property": "band gap", "method": {"name": "HSE06, without phonons or spin–orbit coupling", "program": "dft", "known_error": "In our tests HSE06 closed several narrow gaps, of up to 0.3 eV, and an optical one of 0.75 eV. A zero can also be false where the real crystal has a lower symmetry."}, "values": {"band_gap_eV": 0.0, "band_gap_with_spin_orbit_eV": null}, "structure": {"cell": {"a": 4.341, "c": 10.555}, "sites": [["Sr", "2g", 0, 0.5, 0.2442], ["Pt", "1a", 0, 0, 0], ["Zn", "1c", 0.5, 0.5, 0.5], ["Zn", "1d", 0, 0, 0.5], ["Zn", "2g", 0, 0.5, 0.8727], ["Ge", "1b", 0.5, 0.5, 0], ["Ge", "2g", 0, 0.5, 0.6354]], "relaxed_in": "r²SCAN", "starting_structure": "a calculated one from the Alexandria database"}, "ground_state": {"method": "r²SCAN", "program": "dft", "energy_above_hull_meV_per_atom": 61, "band_gap_eV": 0.0, "band_gap_with_spin_orbit_eV": 0.0, "magnetic_order": "none"}, "notes_on_the_results": {"notes": ["HSE06 with spin–orbit coupling wasn't run, since so plain a metal would have no gap with it either."]}, "run_times": {"this_property": ["HSE06 single point with band energies (10 atoms, 72 k-points, bands at 5 k-points): 31 s on 16 vCPUs (AMD EPYC)."]}}